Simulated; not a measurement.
{"formula": "CaGeF6", "space_group": "R-3", "property": "lattice thermal conductivity", "of": {"temperature_K": 600}, "method": {"name": "the phonons' Boltzmann equation with three-phonon, four-phonon and isotope scattering, and wave-like tunnelling between branches, on forces from r²SCAN", "program": "The DFT code, phono3py 4.13 and FourPhonon 1.3, with our own scripts for the force constants", "known_error": "In our tests near 300 K, some in PBEsol, crystals that were too anharmonic for this method or had imaginary modes came out at 0.3 to 4 times the measured value."}, "notes": ["The crystal is taken as perfectly ordered, and any mixing of its elements on one kind of site, as in a solid solution, would usually lower the conductivity, and greatly if their masses differ widely.", "Wavevectors q are in the reciprocal axes of the conventional cell.", "The remaining notes are on the crystal's structure and ground state.", "The gap of a halide in r²SCAN is typically 25 to 35% too narrow, by our tests."], "caution": "Some of these results are doubtful; see the notes after them.", "values": {"conductivity_W_per_m_K": null}, "structure": {"cell": {"a": 5.293, "c": 14.172}, "sites": [["Ca", "3a", 0, 0, 0], ["Ge", "3b", 0, 0, 0.5], ["F", "18f", 0.0433, 0.4044, 0.2402]], "relaxed_in": "r²SCAN", "starting_structure": "a calculated one, made by putting other elements into a structure from the Materials Project or the Crystallography Open Database and relaxing it with the learned potential PET-OMat"}, "ground_state": {"method": "r²SCAN", "program": "dft", "energy_above_hull_meV_per_atom": 0, "magnetic_order": "none"}, "notes_on_the_results": {"notes": ["The conductivity isn't settled, since at 600 K the calculated widths of its phonons are on average 15.5% of their frequencies, counting none as over 100%, and we trust this perturbation theory only up to 8%. Without four-phonon scattering, whose calculated rates are unsure once they are so high, the mean width would be 5.6%. The fitted force constants give no imaginary phonon.", "The solution itself came to 1.13 W/(m K), as a mean over directions. That and the figures below may be far off, and count as no values. In our tests, crystals that were too anharmonic mostly came out at 0.4 to 0.9 times their measured conductivities, but CuI at 4 times. The force constants were fitted to the forces in 170 randomly displaced supercells, with Born charges found by perturbation theory with r²SCAN.", "By direction, the solution came to 1.09 W/(m K) in the plane of a and b, and 1.23 along c.", "The heat capacity is 2.72 MJ/(m³ K). In displacements as large as classical thermal motion's, the cubic forces are 24% of the harmonic ones. The strongest bonds set that figure, which says little of a loosely held atom. Over all the modes, most of which carry little heat, the phonons' widths are on average 15.5% of their frequencies, and would be 5.6% without four-phonon scattering. Four-phonon collisions make 48% of the scattering of those that carry the heat.", "Half of the heat is carried by phonons below 49 cm⁻¹, and nine tenths below 359, in a spectrum that reaches 683 and whose widest gap runs from 407 to 488. Half is carried by free paths of over 1.1 nm, in modes that hold 2.5% of the heat capacity. Half is carried by phonons that are faster than 2.1 km/s, and half by those that live longer than 0.52 ps. These medians follow whichever modes still carry the heat, so more scattering can raise them.", "By frequency, in steps of 50 cm⁻¹ from zero, the shares of the heat are 51, 7, 4, 7, 10, 3, 6 and 7%, with 5% above 400. By branch, counted from the lowest at each wavevector, the first 6 carry 28, 21, 8, 1, 2 and 2%, and the other 18 together 38%.", "These are the 8 modes with the largest shares of the heat on this mesh of 1,089 wavevectors, each with its number of equivalent wavevectors, its frequency, speed and lifetime, and their joint share: branch 1 at q = (1/11, 0, 0), ×6, 12 cm⁻¹, 2.8 km/s, 12 ps, 6.0%; branch 2 at q = (1/11, 0, 0), ×6, 18 cm⁻¹, 3.7 km/s, 6.6 ps, 5.5%; branch 3 at q = (1/11, 0, 0), ×6, 26 cm⁻¹, 4.3 km/s, 2.8 ps, 3.3%; branch 2 at q = (0, 1/11, 1/3), ×6, 23 cm⁻¹, 3.5 km/s, 3.8 ps, 3.0%; branch 1 at q = (1/11, 1/11, 0), ×6, 18 cm⁻¹, 2.1 km/s, 7.6 ps, 1.7%; branch 3 at q = (0, 0, 1/3), ×2, 31 cm⁻¹, 3.7 km/s, 3.6 ps, 1.4%; branch 1 at q = (0, 1/11, 1/3), ×6, 16 cm⁻¹, 2.3 km/s, 4.1 ps, 1.4%; branch 1 at q = (2/11, −1/11, 1/3), ×6, 23 cm⁻¹, 2.7 km/s, 3.6 ps, 1.3%. The modes nearest Γ also stand for the longer waves that the mesh misses, so their shares, and those of the lowest frequencies, depend on the mesh. The four-phonon rates are sampled at random, so the lifetime and share of a mode that is scattered mostly that way can be far off.", "It would be 64% higher without four-phonon scattering, the same with one isotope of each element, and the same by relaxation times. Tunnelling between modes gives 55% of it, or 0.63 W/(m K), which is left out of the shares of the heat above. Our own correction for the longest sound waves, which phono3py's mesh samples poorly, gives 5% of the conductivity. In grains of 100 nm, whose walls scatter every phonon, it is 1.10 W/(m K), or 97% as much. That includes 0.63 W/(m K) of tunnelling, which was calculated again with the walls' scattering added to the modes' widths. Of the heat in those grains, tunnelling aside, half is carried below 54 cm⁻¹ and nine tenths below 361, and the lowest three branches carry 54%. With tunnelling, the conductivity within such a grain is 1.06 W/(m K) along a, 1.06 along b and 1.19 along c. Tunnelling isn't calculated again for the mean values without four-phonon scattering and with one isotope of each element, but is held at 0.63 W/(m K).", "By the fitted force constants, the lowest optical mode at Γ is 97 cm⁻¹, with 100% of its kinetic energy on F; and the lowest mode of the waves that double the cell, at q = (0, 1/2, 1), is 40 cm⁻¹, moving the atoms mostly perpendicular to c, with 47% of its kinetic energy on F, 35% on Ge and 18% on Ca. A mode can be low because its atoms are heavy, so these shares needn't show which atom is held most loosely.", "At 600 K its phonons are strongly damped. Heat then also shifts their frequencies, which is left out, and can change the value by a third or more.", "A separate calculation of its harmonic spectrum, by frozen waves, found no imaginary mode at its own wavevectors."]}, "run_times": {"this_property": ["Drawing of randomly displaced supercells: 1 s on 4 vCPUs (AMD EPYC).", "r²SCAN single point, 174 runs: from 5 s (24 atoms, 12 k-points) to 33 s (40 atoms, 12 k-points) on 4 vCPUs (AMD EPYC), summing to 33 min.", "r²SCAN DFPT permittivity and Born charges with their ground state (8 atoms, 98 k-points, further k-points of its own for the field's response): 8 s on 16 vCPUs (AMD EPYC).", "phono3py and FourPhonon, phonon Boltzmann transport with three-phonon scattering and randomly sampled four-phonon processes, after a fit of force constants to given forces (8 atoms, 1,089 three-phonon q-points): 2.3 min on 16 vCPUs (Intel Xeon).", "Together these used 2.9 vCPU-hours."]}}